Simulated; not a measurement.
{"formula": "BaZrF6", "space_group": "Cmme", "property": "point defect", "of": {"defect": "F vacancy", "site": ["F", "16o", 0.1924, 0.1265, 0.7518]}, "method": {"name": "HSE06 supercell at one k-point, with the atoms held where r²SCAN left them after a search in PBEsol, and corrected for its size, with a higher spin's energy counted from its closed shell's by a second code", "program": "VASP 6.6.1, with our DFT code for the band gap and the permittivities, our DFT code for the energy of a higher spin against its closed shell, and pydefect 0.10.1 for the correction", "known_error": "Seven anion vacancies' levels were 0.5 eV from measured ones on average. None of those checks against measurement had a state whose energy was counted from its closed shell's by a second code, as one is here."}, "notes": ["The remaining notes are on the crystal's structure and ground state.", "A real form can lie above another if it is made at high pressure or temperature. DFT can also misrank two forms, as r²SCAN puts rutile above anatase, and hcp Co above bcc.", "The gap of a halide in r²SCAN is typically 25 to 35% too narrow, by our tests."], "caution": "Some of these results are doubtful; see the notes after them.", "structure": {"cell": {"a": 7.626, "b": 11.514, "c": 5.464}, "sites": [["Ba", "4g", 0, 0.25, 0.4377], ["Zr", "4a", 0.25, 0, 0], ["F", "8m", 0, 0.0658, 0.1586], ["F", "16o", 0.1924, 0.1265, 0.7518]], "relaxed_in": "r²SCAN", "starting_structure": "a measured one from the Crystallography Open Database"}, "values": {"host_band_gap_eV": 8.72, "stable_charges": [1, 0, -1], "transition_levels": [{"charges": "+1/0", "above_valence_band_eV": 7.92, "below_conduction_band_eV": 0.8}, {"charges": "0/-1", "above_valence_band_eV": 8.42, "below_conduction_band_eV": 0.29}]}, "ground_state": {"method": "r²SCAN", "program": "our DFT code", "energy_above_hull_meV_per_atom": 9, "magnetic_order": "none"}, "notes_on_the_results": {"notes": ["Charges from +1 to −1 were calculated, in a supercell of 96 atoms whose images lie 10.9 Å apart. There, at one mean-value k-point, away from Γ, VASP relaxed seven defect structures with PBEsol, and then, with r²SCAN, the best at each charge that the defect held. A relaxation stops, often at its first step in the second functional, once it is predicted to gain under 4 meV more in the first or 8 meV in the second, and that gain is counted. One that runs out of steps may have up to 50 meV left. The size correction (after Kumagai and Oba) uses a static permittivity of 8.8 to 13.8 by axis. Of two sites it is on one that may not be the lowest, since their order in PBEsol at a charge of +1 turns on where the size correction is centred. Its other charges were started only there, and on another site its levels may differ.", "VASP then ran HSE06 on three of the defect's structures and on the perfect cell, with the atoms held. Those are the states that were stable in r²SCAN or might become so, and the hybrid hasn't tested any other charge. The valence-band top is the perfect cell's highest level, moved by r²SCAN's step from its k-point to the true top, and the gap of 8.7 eV is HSE06's by our DFT code.", "As the Fermi level rises through the gap, the defect's charge goes from +1 to 0, then −1. (+1/0) lies 7.92 eV above the valence-band top and 0.80 eV below the conduction-band bottom. (0/−1) lies 8.42 eV above the valence-band top and 0.29 eV below the conduction-band bottom.", "At a charge of +1, one F atom nearby moves 2.2 Å, into the empty site (so that the vacancy is then on that atom's site), and then has 1 Zr at 2.02 Å and 1 Ba at 2.72 Å. At a charge of 0, with one unpaired electron and 84% of the atoms' spin on one Zr, its nearest Zr (at first 2.04 Å away) moves about 0.05 Å outwards. At a charge of −1, with two unpaired electrons and 62% of the atoms' spin on one Zr, its nearest Zr (at first 2.04 Å away) moves by under 0.05 Å on average.", "Where a closed shell's last filled and first empty orbitals lay close in energy and were at least partly localised, our DFT code relaxed it in r²SCAN both without spin and as a triplet. For the charge of −1, where they lay 0.32 eV apart, the triplet was then relaxed in VASP too, and there it lies 0.07 eV lower than the closed shell, and so takes its place. So the spin at −1 is unsure in r²SCAN. Our DFT code then ran HSE06 on both spins, each held at its own structure in r²SCAN. The higher spin's energy is VASP's for the closed shell plus our DFT code's difference, and its atoms' spins are our DFT code's, by Hirshfeld's partition. In HSE06 the triplet at −1 is 0.03 eV lower than the closed shell, and takes its place. That is too near for HSE06 to settle the spin. No state with opposed spins and no net moment was sought.", "Each charge's spin was chosen at a k-point that splits degenerate levels, and in PBEsol unless another came close there or a triplet was run as above, so a higher one may be the true one. At a charge of +1 the vacancy has moved from the site that is named to a neighbouring one, which may be of another kind. Only the nearest neighbours are listed, so longer bonds may be left out.", "In the study in r²SCAN, the last electron at a charge of −1 is bound hardly more deeply, if at all, than one that traps itself in the perfect crystal, which gains 1.44 eV with its self-interaction avoided. So it may belong or pass to the host, and that charge may not be stable. HSE06 often makes so wide a gap too narrow, by a few tenths of an eV or, in the widest, by over 2 eV, so levels may lie further from one edge or both than is given, and one just inside the true gap may be missed.", "The remaining notes are on the crystal's structure and ground state.", "The crystal lies 9 meV per atom above another structure of this formula, a measured one (COD 2106543) in space group P2_1/c."]}, "run_times": {"this_property": ["Our DFT code, r²SCAN single point (16 atoms, 48 k-points): 11 s on 4 vCPUs (AMD EPYC).", "Our DFT code, HSE06 single point with band energies (16 atoms, 36 k-points, bands at 3 k-points): 67 s on 16 vCPUs (AMD EPYC).", "Our DFT code, r²SCAN single point with band energies (16 atoms, 90 k-points, bands at 4 k-points): 16 s on 4 vCPUs (AMD EPYC).", "Our DFT code, r²SCAN DFPT Γ-point phonons, permittivity and Born charges with their ground state (16 atoms, 48 k-points, further k-points of its own for the field's response): 29 s on 16 vCPUs (AMD EPYC).", "pydefect, finite-size charge corrections, 11 runs: 2 to 4 s each on 4 vCPUs, summing to 32 s.", "Our DFT code, r²SCAN relaxation of a supercell's atoms, to compare its spins, 2 runs (95 atoms, 1 k-point): 3.4 min (3 steps) and 19 min (spin-polarised, 6 steps) on 4 vCPUs (Intel Xeon).", "Our DFT code, HSE06 single point of a supercell, to compare its spins, 2 runs (95 atoms, 1 k-point): 5.8 min and 27 min (spin-polarised) on 4 vCPUs (Intel Xeon).", "Its runs, timed or not, include those on the perfect crystal, and the semilocal search for the defect's structures."]}}